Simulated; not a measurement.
{"property": "XPS core-level shifts at a defect", "host": "cubic BN", "formula": "BN", "space_group": "F-43m", "defect": "C on a site of N", "symbol": "C_N(-1)", "charge": -1, "series": ["Core-level shifts of the host's atoms around a guest on a site of N in cubic BN"], "method": "Every value is calculated by DFT, and not measured, in the plane-wave PAW program VASP 6.6.1. The cell has 216 sites, on a lattice from r²SCAN in our DFT code, with one mean-value k-point, a cutoff of 410 eV and the PAW files B_GW, C and N. The start is the lowest state of this charge in an earlier search of many sites, shapes and spins, in r²SCAN and HSE06. Its relaxation is in the meta-GGA r²SCAN, as a closed shell. That state's bonds, charges and core levels are used to choose at most three atoms, within 5.5 Å of the defect. On that structure, r²SCAN, the screened hybrid HSE06 and the GGA PBEsol give each one's binding energy as the difference of two total energies (ΔSCF), without and with a whole core hole. Its electron leaves the cell, the valence electrons relax, and the atoms and the other core electrons are held. The hole has no spin, and there is no spin–orbit coupling. Such an energy holds a constant of the PAW file, so only its shift is given, from a reference in the same supercell. Our own code aligns each cell with the perfect one by its far atoms' core levels, and takes out the potential of a charged defect's images, as Kumagai and Oba's point charges (Phys. Rev. B 89, 195205) in the crystal's calculated static permittivity. Bader charges are from critic2, with the smooth valence density summed in the whole density's basins, so they can differ from all-electron ones. The warm-ups start from neutral atoms' density, which in a charged cell draws a harmless warning from VASP's mixer (BRMIX).", "definitions": "A positive shift is to a higher binding energy. It's that between two peaks of one sample, with one Fermi level, in the limit of few defects. A defect that moves the Fermi level also moves all the peaks together, which isn't counted. A charged defect's own potential is counted, with no screening by free carriers or by a nearby defect of the other sign. The initial-state part is from the Kohn–Sham core level in the ground state, and the screening part is the rest, which is negative where the electrons screen the hole better than at the reference. The final state is the one that an SCF with a closed shell reached, and there are no satellites, widths or intensities. Few atoms lie beside a dilute defect, so a shift doesn't show that its peak could be seen. A small v is a vacancy.", "lab_check": "This method missed its lab check, whose mark was a mean miss of 25%. On 36 shifts of a host's atom with one or two known bonds changed, r²SCAN's mean miss was 0.63 eV, or 56% of the measured shifts' mean size (59% in HSE06 and 52% in PBEsol). Of the 34 that were measured at 0.3 eV or more, it gave 33 the right sign and 1 almost no shift, but it gave the smaller shift of Si–H in silicon the wrong sign. All are lines of O, C, Si, Ge or As, so no metal's line was checked, and none was measured at a lone defect in a bulk crystal. They are of the same bond at a surface, at an interface or in a film, where its strain, screening and charge differ. Our shift was too large in 13 of the 14 where our defect was charged (mostly O–H), and too small in 15 of the 22 where it was neutral. On 6 shifts between two forms of a guest, mostly in heavily doped or implanted samples, r²SCAN's mean miss was 2.55 eV (89%), with every sign right. Most of that miss is from two shifts in SiO₂ between forms of opposite charge, which it made about 2.5 times too large.", "known_error": "In our tests in r²SCAN, a cell about twice as large moved 35 shifts at 16 charged defects by a mean 0.02 eV (1.5% of their mean size) and at most 0.08, and 12 shifts at 6 neutral ones by a mean 0.04 eV (6%) and at most 0.15, at a deep defect in silicon. A cutoff of 600 eV with harder PAW files for the light elements moved 20 shifts by a mean 0.01 eV (0.7%). Like atoms' core levels in the perfect cells differ by up to 0.04 eV, and mostly by under 0.01, so a shift of under 0.1 eV means little. Searching 61 defects again, with three times the random moves, found a lower state at 7 of their 183 stable charges (4%).", "notes": ["C's own line isn't given, as this defect is the reference for C's other forms in this crystal.", "In our test on one pair of gas molecules, the frozen core of this PAW file for B made the B 1s shift 7% larger than all-electron ΔSCF's in PySCF."], "lines": [{"line": "B 1s", "atom": "B2", "which": "the B whose bonds the defect changes most, or one of several such, which is on or near a site of its own, 1.6 Å from the nearest part of the defect", "neighbours_in_r²SCAN": "1 C at 1.55 Å and 3 N at 1.59 Å", "Bader_charge_in_r²SCAN_e": 2.09, "against": "the line of B in the perfect crystal", "shift_eV": {"r²SCAN": -2.02, "HSE06": -2.03, "PBEsol": -1.96}, "agreement_between_methods": "The three methods agree on the sign. They span 0.07 eV, or 3% of their mean size.", "parts_in_r²SCAN_eV": {"initial_state": -1.9, "screening": -0.12}, "alignment_and_images_included_in_r²SCAN_eV": -0.52, "reference_sites_in_r²SCAN": [{"neighbours": "4 N at 1.56 Å", "Bader_charge_e": 2.19}]}, {"line": "N 1s", "atom": "N17", "which": "of the N at and around the defect, the one with the largest initial-state shift, which is on or near a site of its own, 2.6 Å from the nearest part of the defect", "neighbours_in_r²SCAN": "4 B at 1.54 to 1.59 Å", "Bader_charge_in_r²SCAN_e": -2.2, "against": "the line of N in the perfect crystal", "shift_eV": {"r²SCAN": -0.83, "HSE06": -0.84, "PBEsol": -0.83}, "agreement_between_methods": "The three methods agree on the sign. They span 0.01 eV, or 1% of their mean size.", "parts_in_r²SCAN_eV": {"initial_state": -0.82, "screening": -0.01}, "alignment_and_images_included_in_r²SCAN_eV": -0.51, "reference_sites_in_r²SCAN": [{"neighbours": "4 B at 1.56 Å", "Bader_charge_e": -2.19}]}], "structure_in_r²SCAN": {"shape": "One C lies on a 4-fold site of N, with 4 B at 1.55 Å.", "largest_force_eV_per_Å": 0.02, "triplet_above_the_closed_shell_at_this_structure_and_k_point_eV": 5.36, "nearest_and_most_shifted_atoms": {"columns": "atom, x, y and z (Å from the defect's middle), Bader charge (e), and initial-state shift (eV; B 1s and N 1s) from its own site in the perfect crystal, or for one of the defect's own atoms from its reference", "rows": ["C1 0.000 0.000 0.000 -2.47 –", "B2 -0.895 0.895 0.895 +2.09 -1.90", "B3 0.895 -0.895 0.895 +2.09 -1.90", "B4 -0.895 -0.895 -0.895 +2.09 -1.90", "B5 0.895 0.895 -0.895 +2.09 -1.90", "N6 1.820 -0.001 -1.820 -2.20 -0.82", "N7 1.820 0.001 1.820 -2.20 -0.82", "N8 -1.820 -1.820 0.001 -2.20 -0.82", "N9 -1.820 -0.001 1.820 -2.20 -0.82", "N10 -1.820 1.820 -0.001 -2.20 -0.82", "N11 1.820 -1.820 -0.001 -2.20 -0.82", "N12 1.820 1.820 0.001 -2.20 -0.82", "N13 -1.820 0.001 -1.820 -2.20 -0.82", "N14 0.001 -1.820 -1.820 -2.20 -0.82", "N15 -0.001 1.820 -1.820 -2.20 -0.82", "N16 -0.001 -1.820 1.820 -2.20 -0.82", "N17 0.001 1.820 1.820 -2.20 -0.82"]}, "primitive_cell_Å": ["1.8049 -1.8049 0.0000", "-1.8049 0.0000 -1.8049", "1.8049 1.8049 0.0000"], "supercell_matrix": [[-3, 0, 3], [-3, 0, -3], [-3, -6, -3]], "nearest_image_Å": 10.8}, "run_times": ["r²SCAN relaxation in VASP, with core levels and a triplet's single point (216 atoms): 318 s on 16 vCPUs (AMD EPYC).", "r²SCAN relaxation of the perfect cell in VASP, with core levels (216 atoms): 154 s on 16 vCPUs (AMD EPYC).", "r²SCAN single point in VASP, and its Bader charges in critic2, 2 runs (216 atoms): 117 to 168 s each on 16 vCPUs (AMD EPYC, Intel Xeon).", "r²SCAN single points without a core hole and with each, in VASP, from a semilocal warm-up, 3 runs (216 atoms): 161 to 410 s each on 16 vCPUs (AMD EPYC).", "HSE06 single point without a core hole, in VASP, from a semilocal warm-up, 2 runs (216 atoms): 381 to 555 s each on 16 vCPUs (Intel Xeon).", "HSE06 single point with a core hole, in VASP, from a semilocal warm-up, 4 runs (216 atoms): 309 to 542 s each on 16 vCPUs (AMD EPYC, Intel Xeon).", "PBEsol single points without a core hole and with each, in VASP, from a semilocal warm-up, 3 runs (216 atoms): 101 to 210 s each on 16 vCPUs (AMD EPYC, Intel Xeon).", "PBEsol single point without a core hole, in VASP, from a semilocal warm-up (216 atoms): 150 s on 16 vCPUs (AMD EPYC)."]}